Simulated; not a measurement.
{"formula": "C16H15N3O4", "space_group": "P-1", "property": "spin–orbit splittings at the band edges", "method": {"name": "r²SCAN with spin–orbit coupling", "program": "dft", "known_error": "In our tests on 11 semiconductors with no atom heavier than tellurium, r²SCAN's split-off energies were typically 5% under the measured ones (in Carrier and Wei, arXiv:cond-mat/0403409), while its gaps are usually too narrow, and its spin splittings have had only one test against measurement (Sakano et al., arXiv:1205.3005)."}, "notes": ["The bands, and so the gap, were made self-consistent with spin–orbit coupling, with no atom moved.", "The crystal has an inversion, which with time reversal keeps every level twofold, so no band's spins are split.", "Coordinates of k are in the reciprocal axes of the conventional cell.", "The remaining notes are on the crystal's structure and ground state.", "In a crystal of molecules, the gap in r²SCAN+rVV10 was typically 35 to 45% narrower than by G₀W₀ in our tests."], "values": {"r²SCAN_gap_without_the_coupling_eV": 2.46, "r²SCAN_gap_with_the_coupling_eV": 2.46, "valence_top_at": "near k = (0.25, 0.08, 0.08)", "conduction_bottom_at": "zone-boundary point k = (0.5, 0, 0.5)", "valence_spin_splitting_meV": 0, "valence_spin_splitting_coefficient_α_eV_Å": 0, "conduction_spin_splitting_meV": 0, "conduction_spin_splitting_coefficient_α_eV_Å": 0}, "structure": {"cell": {"a": 5.629, "b": 9.854, "c": 12.57, "alpha": 79.07, "beta": 81.37, "gamma": 84.55}, "sites": [["C", "2i", 0.0379, 0.1188, 0.2143], ["C", "2i", 0.0551, 0.7869, 0.1084], ["C", "2i", 0.0752, 0.245, 0.1451], ["C", "2i", 0.0747, 0.6682, 0.1874], ["C", "2i", 0.0886, 0.2121, 0.489], ["C", "2i", 0.0987, 0.6449, 0.8567], ["C", "2i", 0.1151, 0.3651, 0.7302], ["C", "2i", 0.1403, 0.6949, 0.496], ["C", "2i", 0.1578, 0.1289, 0.8881], ["C", "2i", 0.1757, 0.8962, 0.7167], ["C", "2i", 0.2799, 0.2794, 0.4032], ["C", "2i", 0.3132, 0.66, 0.7868], ["C", "2i", 0.3279, 0.28, 0.7273], ["C", "2i", 0.3311, 0.7669, 0.412], ["C", "2i", 0.3525, 0.7863, 0.716], ["C", "2i", 0.3501, 0.1622, 0.8071], ["H", "2i", 0.0506, 0.1132, 0.4706], ["H", "2i", 0.0686, 0.5484, 0.9124], ["H", "2i", 0.0982, 0.457, 0.6683], ["H", "2i", 0.1041, 0.5981, 0.4735], ["H", "2i", 0.1678, 0.189, 0.5656], ["H", "2i", 0.1749, 0.0344, 0.2141], ["H", "2i", 0.2051, 0.8115, 0.0447], ["H", "2i", 0.1787, 0.0368, 0.9495], ["H", "2i", 0.2164, 0.6675, 0.5732], ["H", "2i", 0.2104, 0.9937, 0.6628], ["H", "2i", 0.239, 0.6012, 0.1843], ["H", "2i", 0.4089, 0.0848, 0.3828], ["H", "2i", 0.4499, 0.5754, 0.7888], ["H", "2i", 0.4438, 0.5792, 0.3723], ["H", "2i", 0.4842, 0.9027, 0.1935], ["O", "2i", 0.297, 0.4055, 0.3817], ["O", "2i", 0.336, 0.3709, 0.0114], ["O", "2i", 0.3524, 0.8927, 0.3998], ["O", "2i", 0.4486, 0.1587, 0.0767], ["N", "2i", 0.3014, 0.2597, 0.0727], ["N", "2i", 0.4368, 0.1871, 0.3563], ["N", "2i", 0.4793, 0.6809, 0.356]], "relaxed_in": "r²SCAN+rVV10", "starting_structure": "a measured one from the Crystallography Open Database"}, "ground_state": {"method": "r²SCAN+rVV10", "program": "dft", "energy_above_hull_meV_per_atom": 259, "magnetic_order": "none"}, "notes_on_the_results": {"notes": ["Without the coupling, neither edge is a threefold level that lies clear of the other bands, so no split-off energy is given."]}, "run_times": {"this_property": ["r²SCAN single point, 2 runs (76 atoms): 19 s (16 k-points) and 57 s (72 k-points) on 16 vCPUs (Intel Xeon).", "r²SCAN single point with band energies, 2 runs (76 atoms, 16 k-points): 30 s (bands at 82 k-points) and 34 s (bands at 37 k-points) on 16 vCPUs.", "r²SCAN+SOC single point with band energies (76 atoms, 16 k-points, with a search for the band edges over many further k-points): 30 s on 16 vCPUs (AMD EPYC).", "Together these used 45 vCPU-minutes."]}}